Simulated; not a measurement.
{"fragment": "CoCl2", "formula": "CoCl2", "covered_by": "CH3CH(CH2)CH3*, 3 in the cell, or 3.3 a nm²", "abbreviations": {"CH3CH(CH2)CH3": "isobutyl, C4H9"}, "face": "CoAl(110)", "about": "Part of a network of reactions for the thermal atomic layer deposition of CoAl on itself. The slab was cut from the crystal at rev-vdW-DF2's lattice (a = 2.839 Å), and is 6.2 Å thick, with its lowest 50% of atoms held and Al and Co outermost. It's the face that NiAl and RhAl have lowest in rev-vdW-DF2, and its surface energy is 5% above that of CoAl's own lowest, (210), at the middle of the film's range of chemical potentials. In rev-vdW-DF2's tests of this slab with Cl, CO and an adatom, a finer k-mesh than the energies' moved an energy of adsorption by up to 0.02 eV (0.8%), a wider cell (where the site was the same) by 0.006 eV (0.3%), and more held layers by 0.04 eV (1.9%), where the percentages are of those energies' mean size. The clean slab has no moment in rev-vdW-DF2, but r²SCAN+rVV10 has a magnetic state that is 41 meV an atom lower, which isn't used.", "method": "Plane-wave PAW DFT in our DFT code. rev-vdW-DF2 made the structures and vibrations, from starts that learned potentials proposed, and r²SCAN+rVV10, optB88-vdW and RPBE are single points on those structures. optB88-vdW is close kin to rev-vdW-DF2, so their agreement shows little. RPBE has no dispersion, so it binds large fragments too weakly, to the slab and to each other. A star marks what is adsorbed. Energies are electronic, with no zero-point energy unless they say so. PET-MAD ran with D3 dispersion. The slab is Al32Co32, with its lowest 32 atoms held, in a cell of 0.91 nm² by 25 Å, with a dipole correction. Its k-mesh is 2×2 shifted for structures and 3×3 shifted for energies, which are extrapolated from a Gaussian smearing of 0.2 eV. Each energy had a search for lower electronic states. rev-vdW-DF2's also tested for a magnet, and the other methods have spin only where it found one. In a bond or a structure the slab's atoms are marked (s) and the layer's (l), and z is from the slab's highest atom under the layer alone. Atoms count as bonded within 1.22 times the sum of their covalent radii plus 0.1 Å, and hollows of different stacking aren't told apart. Wavenumbers are with the slab held still, so by the reduced mass the stretch of a bond to one of its atoms is too low, by up to about half where that atom is much the lighter. The layer is held still too, so the stretch of a heavy atom's bond to one of its light atoms can be several times too low. The layer's copies are spectators, and whatever the equation names is added to them. Every structure has that same count, which stay whole on the slab but are arranged anew, and its energy is taken against the layer alone, as its own search arranged it, which needn't be the lowest way. What is added can squeeze the spectators into the rest of a small cell, which can cost more than on a wide face at this coverage. Only a metal atom that is added, bare or in a complex, may bond to spectators, and not if one of its ligands is their like. Any other bond to one counts as another species, and so as another step. Whether such a layer would form, or last at a process's temperature, isn't tested here.", "the_layer_alone_in_rev-vdW-DF2": {"copies_by_their_bonds": {"C to 1 Al and 2 Co": 2, "C to 1 Al and 2 Co; H to 1 Co": 1}}, "known_errors": ["Against 9 binding energies of H, O and small molecules on Ru, Rh and Ir, derived from measurements, the mean absolute error was 0.33 eV (29% of the mean size) in rev-vdW-DF2, 0.49 (43%) in r²SCAN+rVV10, 0.33 (29%) in optB88-vdW and 0.29 (25%) in RPBE. In rev-vdW-DF2, all of them were too strong. RPBE's error is mostly that of NH₃ and two alkanes, which it binds too weakly or not at all. In rev-vdW-DF2, 7 differences between them of over 0.2 eV (0.61 on average) were 25% off, and 100% had the right sign. So rev-vdW-DF2 missed our pass mark (0.2 eV and 25%, with differences under 50% off and 85% right in sign). Trends between faces are barely tested. No measured case had a halogen, a precursor or a large ligand, or was on Mo or a compound.", "In all 26 whole reactions that were checked against tabulated enthalpies (of metal halides, carbonyls and RuO₄), all four methods put the way from the gaseous precursor to the film too far uphill, by a mean 1.6 to 1.9 eV a molecule (47% to 57% of the mean size). Their spread doesn't show this error, and how it's shared among the steps is unknown.", "That check is of clean faces. Among spectators only two values were checked, water's binding among O on Ru and CO's barrier to burning among O on Rh (with 0.44 of a layer, against the measured 0.5), and the mean absolute error was 0.18 eV (20% of the mean size) in rev-vdW-DF2, 0.33 (37%) in r²SCAN+rVV10, 0.18 (21%) in optB88-vdW and 0.27 (30%) in RPBE. These are too few for a pass.", "A lower arrangement may exist. A fragment that is no step's reactant has seldom had such a start.", "Of 161 random states and tops on covered faces, a search twice as long from another seed found one lower by over 0.1 eV for 29 (18%), by 1.12 eV at most, and only a higher one for 25. It found one for 1 of the 2 that had none.", "In 14 random cases with no spin in the narrower cells, VASP's r²SCAN+rVV10 gave the saddles' heights over their two ends within 0.008 eV of this program's on average (1.0% of their mean size), and 0.04 eV at worst."], "search": "The learned potential PET-MAD relaxed 56 starts, and then 32 changes to the lowest. The starts brought the free molecule down onto the layer or into a hole in it, or took its poses from the clean face, so a lower form may lie behind a barrier. Some were set aside, as it broke up (1 start). Another learned potential relaxed the lowest again. DFT relaxed 5 of the proposed structures.", "reaction": "CoCl2(g) → CoCl2*", "its_energy_eV": {"covered": {"rev-vdW-DF2": -3.01, "optB88-vdW": -3.02, "RPBE": -1.48, "range": "1.54 eV, 62% of their mean size (0.01 eV without RPBE)", "signs": "agree"}, "clean": {"rev-vdW-DF2": -3.05, "optB88-vdW": -2.95, "RPBE": -1.76}}, "rise_from_the_clean_face_eV": {"rev-vdW-DF2": 0.04, "optB88-vdW": -0.07, "RPBE": 0.29, "range": "0.36 eV, 270% of their mean size (0.11 eV without RPBE)", "signs": "differ"}, "entrance": "PET-MAD pressed the molecule through the layer onto the slab and lifted it off in several ways, and DFT relaxed only the highest point of the lowest one or two, with the height of its centre held and springs that keep its bonds from stretching far, which can raise it. A point whose layer then moved by over 0.8 Å is passed over, so the easiest way in may be lower. It lay 3.5 Å from the slab, and at -0.89 eV against the free molecule in rev-vdW-DF2. So no clear barrier over the gas was seen, but the potential may hide one further in. The layer moved by up to 0.6 Å in that relaxation, so a point further in may lie higher.", "in_rev-vdW-DF2": {"bonded": "Co to 2 Al and 2 Co; Cl to 1 Al and 1 Co", "bonded_on_the_clean_face": "Co to 2 Al and 2 Co; Cl to 1 Co (×2)", "bonds_to_the_slab_Å": {"Co1–Co(s)": [2.23, 2.42], "Co1–Al(s)": [2.56, 2.8], "Cl2–Co(s)": [2.34], "Cl2–Al(s)": [2.49]}, "own_bonds_Å": {"Co1–Cl2": 2.42, "Co1–Cl3": 2.14}, "bader_charge_e": -1.02, "bader_charges_e": {"Co1": 0.19, "Cl2": -0.64, "Cl3": -0.57}, "work_function_eV": {"the_layer_alone": 3.73, "with_it": 4.5}, "moment_of_the_cell_μB": 3.77, "wavenumbers_cm-1": "63 83 91 110 118 171 176 227 369", "to_the_nearest_spectators_Å": ["Cl2–H(l) 2.49", "Co1–H(l) 2.59", "Co1–H(l) 2.94"], "structure_Å": "Co1 0.00 0.00 1.68; Cl2 0.78 2.27 1.98; Cl3 -0.69 -0.40 3.67; Al(s) -1.44 1.22 -0.05; Al(s) 1.93 -1.14 0.00; Co(s) 1.14 1.21 -0.07; Co(s) -0.53 -1.11 -0.18; Al(s) 0.33 3.52 -0.13; H(l) 1.84 3.69 3.73; H(l) 2.35 -0.06 2.77; H(l) 0.09 -2.85 2.41"}, "doubts": ["Some of these results are doubtful; see the notes after them."], "notes_on_the_results": {"doubts": ["CoCl2* has a moment, but r²SCAN+rVV10 would make the whole slab a magnet. So that method ran without spin, and its energy includes rev-vdW-DF2's change with spin, of -0.60 eV.", "CoCl2* on the clean face has a moment, but r²SCAN+rVV10 would make the whole slab a magnet. So that method ran without spin, and its energy includes rev-vdW-DF2's change with spin, of -0.02 eV.", "On PET-MAD 13 of 112 starts of CoCl2* on the clean face broke up, so it may split as it lands. Its state is only the lowest that stayed whole."]}, "run_times": ["a search for a fragment's layers with the learned potential PET-MAD (142 atoms): 4,165 s on 16 vCPUs (AMD EPYC).", "anneals by molecular dynamics, and relaxations with a learned potential, and not DFT (103 atoms): 132 s on one shared H100.", "relaxations with a learned potential, and not DFT, 2 runs (103 to 106 atoms): 2 to 4 s each on one shared H100.", "rev-vdW-DF2 relaxation of a slab in our DFT code, 9 runs (103 to 106 atoms): 178 to 629 s each on 16 vCPUs (AMD EPYC, Intel Xeon).", "rev-vdW-DF2 single point on a slab in our DFT code, with a search for lower electronic states, 6 runs (103 to 106 atoms): 17 to 880 s each on 16 vCPUs (AMD EPYC, Intel Xeon).", "a search for a fragment's poses with the learned potential PET-MAD (67 atoms): 398 s on 16 vCPUs (Intel Xeon).", "a search for a fragment's poses among spectators with the learned potential PET-MAD (106 atoms): 937 s on 16 vCPUs (AMD EPYC).", "r²SCAN+rVV10 single point on a slab in our DFT code, with a search for lower electronic states, 4 runs (103 to 106 atoms): 104 to 576 s each on 16 vCPUs (AMD EPYC, Intel Xeon).", "optB88-vdW single point on a slab in our DFT code, with a search for lower electronic states, 2 runs (103 atoms): 46 to 112 s each on 16 vCPUs (AMD EPYC, Intel Xeon).", "RPBE single point on a slab in our DFT code, with a search for lower electronic states, 2 runs (103 atoms): 28 to 37 s each on 16 vCPUs (AMD EPYC).", "rev-vdW-DF2 single point on a slab in our DFT code, with a search for lower electronic states, 2 runs (106 atoms): 469 to 504 s each on 32 vCPUs (Intel Xeon).", "rev-vdW-DF2 force constants of an adsorbate by finite differences in our DFT code (106 atoms): 739 s on 16 vCPUs (Intel Xeon).", "optB88-vdW single point on a slab in our DFT code, with a search for lower electronic states, 2 runs (106 atoms): 249 to 874 s each on 32 vCPUs (AMD EPYC, Intel Xeon).", "RPBE single point on a slab in our DFT code, with a search for lower electronic states, 2 runs (106 atoms): 233 to 613 s each on 32 vCPUs (AMD EPYC).", "rev-vdW-DF2 relaxation with a molecule's height held in our DFT code, with the learned potential PET-MAD choosing the steps, 2 runs (106 atoms): 378 to 531 s each on 16 vCPUs (AMD EPYC)."]}